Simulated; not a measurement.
{"formula": "EuVO4", "space_group": "I4_1/amd", "property": "infrared spectrum", "method": {"name": "r²SCAN, from the harmonic vibrations at Γ and the Born charges, with those charges from Berry phases, and with the electronic permittivity in HSE06", "program": "dft", "known_error": "In our tests of r²SCAN on 200 measured infrared and Raman lines of 41 crystals, half of the frequencies were within 1.6% and nine in ten within 7%, soft ones worst, but no intensity was compared with a measurement; none of those tests was on a magnet."}, "notes": ["In our tests HSE06's electronic permittivity was 5% below the measured one in MnO, but 20 and 51% above it in two compounds of Eu.", "By symmetry, the optical modes are 2A1g + 4B1g + B2g + 5Eg, seen in Raman spectra alone; 3A2u + 4Eu, seen in infrared spectra alone; and A1u + A2g + B1u + 2B2u, seen in neither.", "Only a few kinds of bond are examined in naming a mode's motion, so it may also stretch others.", "The magnetic order has less symmetry than the atoms, and the modes are averaged over its domains, so any splitting that it causes is left out.", "The lines are at their harmonic, transverse frequencies. Stability away from Γ wasn't calculated. Intensities are areas, averaged over directions and for a mole of the formula as it's written. A relative one has the largest as 100, and is null where symmetry forbids the line. Brackets give the direction of the field that is absorbed. Only the main shares of the kinetic energy are given.", "The remaining notes are on the crystal's structure and ground state.", "r²SCAN puts Eu's filled 4f levels too high, which narrows the gap of a compound of divalent Eu or closes it, and its volume can be 5% too small. It also binds trivalent Eu too weakly, by about 0.6 eV for each Eu atom beyond its usual error, in our test against measurement.", "Beside the open 4f shell of trivalent Ce, Eu or Yb, the gap in r²SCAN usually opens at the 4f levels, and was 4 to 8 times too narrow in our tests on five oxides.", "r²SCAN can choose the wrong magnetic order, or give one to a crystal that really has none."], "caution": "Some of these results are doubtful; see the notes after them.", "structure": {"origin_choice": 2, "cell": {"a": 7.247, "c": 6.36}, "sites": [["Eu", "4a", 0, 0.75, 0.125], ["V", "4b", 0, 0.25, 0.375], ["O", "16h", 0, 0.0685, 0.2036]], "relaxed_in": "r²SCAN", "starting_structure": "a calculated one from the Materials Project"}, "values": {"infrared_active_lines": 7, "strongest_line_cm-1": 781, "its_intensity_km_per_mol": 2819, "total_intensity_km_per_mol": 6895, "highest_polar_longitudinal_frequency_cm-1": 1005, "lines": [{"frequency_cm-1": 81, "symmetry": "B1u", "relative_intensity": null, "raman_active": false, "kinetic_energy": "O 100%", "motion": "turns VO₄ groups"}, {"frequency_cm-1": 107, "symmetry": "B1g", "relative_intensity": null, "raman_active": true, "kinetic_energy": "Eu 91%"}, {"frequency_cm-1": 113, "symmetry": "Eg", "relative_intensity": null, "raman_active": true, "kinetic_energy": "Eu 73%, V 16%"}, {"frequency_cm-1": 152, "symmetry": "Eg", "relative_intensity": null, "raman_active": true, "kinetic_energy": "O 71%, Eu 16%"}, {"frequency_cm-1": 161, "symmetry": "A2g", "relative_intensity": null, "raman_active": false, "kinetic_energy": "O 100%", "motion": "turns VO₄ groups"}, {"frequency_cm-1": 169, "symmetry": "Eu (⊥ c)", "relative_intensity": 13, "raman_active": false, "kinetic_energy": "Eu 37%, O 35%, V 28%"}, {"frequency_cm-1": 180, "symmetry": "A2u (∥ c)", "relative_intensity": 35, "raman_active": false, "kinetic_energy": "O 50%, Eu 40%", "motion": "stretches Eu–O"}, {"frequency_cm-1": 236, "symmetry": "Eg", "relative_intensity": null, "raman_active": true, "kinetic_energy": "O 61%, V 27%", "motion": "stretches Eu–O"}, {"frequency_cm-1": 244, "symmetry": "B1g", "relative_intensity": null, "raman_active": true, "kinetic_energy": "O 53%, V 38%", "motion": "shifts VO₄ groups"}, {"frequency_cm-1": 251, "symmetry": "Eu (⊥ c)", "relative_intensity": 5, "raman_active": false, "kinetic_energy": "O 94%", "motion": "turns VO₄ groups"}, {"frequency_cm-1": 261, "symmetry": "B2g", "relative_intensity": null, "raman_active": true, "kinetic_energy": "O 100%", "motion": "bends VO₄ groups"}, {"frequency_cm-1": 303, "symmetry": "Eu (⊥ c)", "relative_intensity": 0, "raman_active": false, "kinetic_energy": "O 80%, V 20%", "motion": "bends VO₄ groups"}, {"frequency_cm-1": 336, "symmetry": "A1u", "relative_intensity": null, "raman_active": false, "kinetic_energy": "O 100%", "motion": "bends VO₄ groups"}, {"frequency_cm-1": 377, "symmetry": "A1g", "relative_intensity": null, "raman_active": true, "kinetic_energy": "O 100%", "motion": "bends VO₄ groups"}, {"frequency_cm-1": 378, "symmetry": "Eg", "relative_intensity": null, "raman_active": true, "kinetic_energy": "O 88%", "motion": "bends VO₄ groups"}, {"frequency_cm-1": 435, "symmetry": "A2u (∥ c)", "relative_intensity": 3, "raman_active": false, "kinetic_energy": "O 66%, V 32%", "motion": "bends VO₄ groups"}, {"frequency_cm-1": 444, "symmetry": "B2u", "relative_intensity": null, "raman_active": false, "kinetic_energy": "O 100%", "motion": "bends VO₄ groups"}, {"frequency_cm-1": 469, "symmetry": "B1g", "relative_intensity": null, "raman_active": true, "kinetic_energy": "O 78%, V 21%", "motion": "bends VO₄ groups"}, {"frequency_cm-1": 781, "symmetry": "Eu (⊥ c)", "relative_intensity": 100, "raman_active": false, "kinetic_energy": "O 67%, V 33%", "motion": "stretches V–O antisymmetrically"}, {"frequency_cm-1": 784, "symmetry": "A2u (∥ c)", "relative_intensity": 88, "raman_active": false, "kinetic_energy": "O 60%, V 39%", "motion": "stretches V–O antisymmetrically"}, {"frequency_cm-1": 803, "symmetry": "B1g", "relative_intensity": null, "raman_active": true, "kinetic_energy": "O 65%, V 34%", "motion": "stretches V–O antisymmetrically"}, {"frequency_cm-1": 819, "symmetry": "Eg", "relative_intensity": null, "raman_active": true, "kinetic_energy": "O 69%, V 31%", "motion": "stretches V–O antisymmetrically"}, {"frequency_cm-1": 884, "symmetry": "B2u", "relative_intensity": null, "raman_active": false, "kinetic_energy": "O 100%", "motion": "stretches V–O symmetrically"}, {"frequency_cm-1": 894, "symmetry": "A1g", "relative_intensity": null, "raman_active": true, "kinetic_energy": "O 100%", "motion": "stretches V–O symmetrically"}]}, "measured": ["The measured highest Raman-active phonon that isn't an LO mode is 878 cm⁻¹, at 77 K, by Raman scattering, on a single crystal (Sun, thesis, 1993).", "A measured frequency includes anharmonicity, which a harmonic one leaves out, and a mode that the measurement doesn't see can lie higher."], "ground_state": {"method": "r²SCAN", "program": "dft", "energy_above_hull_meV_per_atom": 0, "magnetic_order": "ferromagnetic", "kind_of_order_is_decided_in_this_method": false}, "notes_on_the_results": {"notes": ["The second strongest line, at 784 cm⁻¹, is 88% as strong as the strongest, so a small error could make them change places.", "The Born charges, as means over directions and each element's atoms, are 4.76 for Eu, 4.25 for V and −2.25 for O. A line's dipole needn't follow from the mean Born charges, since their principal values run from 3.31 to 6.12 for V and from −4.26 to −0.77 for O.", "The remaining notes are on the crystal's structure and ground state.", "Its Eu has a moment of about 6 μB, which marks it as trivalent, or nearly so. The real trivalent ion has no moment in its ground state, since its orbital moment, which is left out here, cancels its spin. r²SCAN also puts its one empty majority-spin 4f level at or just above the Fermi level, which closes any real gap or makes it far too narrow.", "The magnetic order is undecided, since the lowest states are too close to rank with confidence.", "The gap depends on the order: in r²SCAN and on the same k-points, another state, with opposed spins and no net moment, has a gap that is 0.17 eV wider.", "A distortion to a lower symmetry strains the crystal by up to 0.5% and shifts atoms by up to 0.02 Å, which is averaged out in the structure that is given."]}, "run_times": {"this_property": ["r²SCAN finite-difference Γ-point phonons with their ground state (12 atoms, 6×6×6 k-mesh, spin-polarised): 4.5 min on 16 vCPUs (AMD EPYC).", "r²SCAN single point with Berry-phase polarisation (12 atoms, 6×6×6 k-mesh, spin-polarised): 23 s on 4 vCPUs (AMD EPYC).", "r²SCAN single point with Berry-phase polarisation, 10 runs (12 atoms, 6×6×6 k-mesh, spin-polarised): 21 to 43 s each on 16 vCPUs (AMD EPYC), summing to 5.3 min.", "HSE06 single point (12 atoms, 45 k-points, spin-polarised): 26 s on 16 vCPUs (AMD EPYC).", "HSE06 DFPT permittivity and Born charges with their ground state (12 atoms, 45 k-points, further k-points of its own for the field's response, spin-polarised): 2.6 min on 32 vCPUs (AMD EPYC).", "Together these used 4.1 vCPU-hours."]}}